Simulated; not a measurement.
{"formula": "Co3(AsO4)2", "space_group": "P2_1/c", "property": "effective masses", "method": {"name": "r²SCAN+U without spin–orbit coupling or phonons, as the bare bands' conductivity masses, averaged over each edge's carriers at 300 K", "program": "The DFT code and BoltzTraP2 26.3.1"}, "notes": ["A carrier's mass is the harmonic mean over directions.", "The distance to the next band is the least at one k-point, among the states within 0.1 eV of the edge.", "The moments are held in their order, which a real crystal may have lost at 300 K. Another order, even of nearly the same energy, can halve or double a heavy mass.", "These masses can depend strongly on the U, and with the same U two codes differed by a quarter in one of our tests. Real carriers in such a crystal may hop as small polarons, which are left out.", "Coordinates of k are in the reciprocal axes of the conventional cell.", "The remaining notes are on the crystal's structure and ground state.", "In our tests on oxides, the gap in r²SCAN with a U missed measured ones by 0.5 eV on average, and was about as often too wide as too narrow.", "r²SCAN+U can choose the wrong magnetic order, or give one to a crystal that really has none."], "caution": "Some of these results are doubtful; see the notes after them.", "values": {"electron_mass_mₑ": 0.41, "electron_masses_by_direction_mₑ": {"at 14° from a": 0.39, "across that direction": 0.42}, "electron_density_of_states_mass_mₑ": 0.4, "effective_density_of_conduction_states_at_300_K_per_cm3": 6.3e+18, "conduction_bottom_at": "Γ", "distance_to_the_next_conduction_band_of_its_spin_eV": 0.67, "hole_mass_mₑ": 5.8, "hole_masses_by_direction_mₑ": {"at 8° from a": 3.2, "at 8° from the normal to the ab plane": 6.3, "along b": 20}, "hole_density_of_states_mass_mₑ": 5.2, "effective_density_of_valence_states_at_300_K_per_cm3": 2.9e+20, "valence_top_at": "zone-boundary point k = (0.5, 0.5, 0)", "distance_to_the_next_valence_band_of_its_spin_eV": 0.0}, "structure": {"cell": {"a": 6.479, "b": 8.526, "c": 11.186, "beta": 90.78}, "sites": [["Co", "4e", 0.1091, 0.1687, 0.0554], ["Co", "4e", 0.2416, 0.6682, 0.6402], ["Co", "4e", 0.389, 0.0553, 0.6244], ["As", "4e", 0.1027, 0.0452, 0.3559], ["As", "4e", 0.3916, 0.5854, 0.3661], ["O", "4e", 0.0369, 0.2309, 0.3958], ["O", "4e", 0.076, 0.0961, 0.6172], ["O", "4e", 0.1374, 0.0398, 0.2064], ["O", "4e", 0.1989, 0.5699, 0.4698], ["O", "4e", 0.2953, 0.6417, 0.2322], ["O", "4e", 0.3253, 0.5024, 0.9289], ["O", "4e", 0.4279, 0.211, 0.0784], ["O", "4e", 0.4721, 0.095, 0.8264]], "relaxed_in": "r²SCAN+U (U = 2.3 eV on Co)", "starting_structure": "a calculated one from the Materials Project"}, "ground_state": {"method": "r²SCAN+U", "program": "dft", "energy_above_hull_meV_per_atom": 10, "magnetic_order": "antiferromagnetic"}, "notes_on_the_results": {"notes": ["The remaining notes are on the crystal's structure and ground state.", "The crystal lies 10 meV per atom above another structure of this formula, one from the Materials Project in space group P2_1/c too but with its atoms arranged differently."], "on_the_method": {"known_error": "We have no test on magnets or on bands as narrow as its holes', whose masses depend strongly on the functional and the U, and whose real carriers often hop as small polarons."}}, "run_times": {"this_property": ["r²SCAN+U single point with band energies, 8 runs (52 atoms, 72 k-points, spin-polarised): from 2.9 min (bands at 32 k-points) to 17 min (bands at 160 k-points) on 16 vCPUs (AMD EPYC), summing to 64 min.", "BoltzTraP2, band interpolation and Boltzmann transport (52 atoms, 20 bands, 436 irreducible k-points): 11 s on 4 vCPUs (AMD EPYC).", "Together these used 17 vCPU-hours."]}}